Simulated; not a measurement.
{"formula": "Ca2MgWN4", "space_group": "Pmn2_1", "property": "Pockels effect", "method": {"name": "r²SCAN perturbation theory for χ⁽²⁾, the Raman tensors, the Born charges and the vibrations at Γ, in a clamped cell at 0 K and at low optical frequency", "program": "The DFT code, with our own scripts for combining those by Veithen, Gonze and Ghosez's formula", "known_error": "In our tests on ten bulk crystals with gaps over 1.5 eV in r²SCAN, a main entry was typically 16% from the measured one and 0.6 to 1.3 times it, but three or four times off against films of AlN and GaN, and other entries were rougher."}, "notes": ["r is in Voigt's notation, with x, y and z along a, b and c. Symmetry gives the entries that aren't listed, and all change sign in the inverted crystal.", "Each largest value is over all polarisations of the light and directions of the field. The field's sense, which isn't given, is the one that makes r positive, and its parts' signs follow that.", "A field E changes the refractive index n by −n³rE/2.", "The values leave out spin–orbit coupling.", "The remaining notes are on the crystal's structure and ground state.", "The gap in r²SCAN is typically 20 to 30% too narrow, by our tests."], "structure": {"cell": {"a": 7.071, "b": 6.418, "c": 5.427}, "sites": [["Ca", "4b", 0.2471, 0.1762, 0], ["Mg", "2a", 0, 0.3476, 0.4828], ["W", "2a", 0, 0.6616, 0.9754], ["N", "2a", 0, 0.3936, 0.104], ["N", "2a", 0, 0.6379, 0.6376], ["N", "4b", 0.2273, 0.8069, 0.0517]], "relaxed_in": "r²SCAN", "starting_structure": "a calculated one from the Alexandria database"}, "values": {"largest_r_pm_per_V": 1.2, "largest_n3r_pm_per_V": 12.3, "largest_n3r_over_the_permittivity_along_the_field_pm_per_V": 1.15, "of_the_largest_r": {"light_polarised": "along c", "field": "along c", "electrons_part_pm_per_V": 0.53, "ions_part_pm_per_V": 0.67, "clamped_permittivity_along_the_field": 10.7, "vibrations_that_give_most": [{"frequency_cm-1": 206, "part_pm_per_V": 1.2, "kinetic_energy": "68% on Ca and 22% on W"}, {"frequency_cm-1": 761, "part_pm_per_V": -0.42, "kinetic_energy": "93% on N"}, {"frequency_cm-1": 424, "part_pm_per_V": -0.28, "kinetic_energy": "82% on N and 13% on Mg"}]}, "r_pm_per_V": {"r33": 1.2, "r13": -0.86, "r23": -0.82, "r51": -0.61, "r42": -0.41}, "electrons_parts_pm_per_V": {"r33": 0.53, "r13": -0.46, "r23": -0.45, "r51": -0.47, "r42": -0.44}, "ions_parts_pm_per_V": {"r33": 0.67, "r13": -0.4, "r23": -0.37, "r51": -0.15, "r42": 0.03}, "refractive_indices_for_light_polarised": {"along a": 2.184, "along b": 2.133, "along c": 2.17}}, "ground_state": {"method": "r²SCAN", "program": "dft", "energy_above_hull_meV_per_atom": 35, "magnetic_order": "none"}, "notes_on_the_results": {"notes": ["The electrons' response keeps r²SCAN's own gap, which is about 3.1 eV on its k-mesh, though a mesh can miss the band edges. The cell is clamped, as above its acoustic resonances, so the part that a piezoelectric strain adds is left out.", "The product n³r is largest for about the same light and field as r.", "The ratio of n³r to the clamped permittivity along the field is largest for about the same light and field as r."]}, "run_times": {"this_property": ["r²SCAN DFPT Raman tensors and χ⁽²⁾ with their ground state (16 atoms, 3×3×3 k-mesh, 48-point k-mesh for the density and further k-points of its own for the field's response): 81 s on 16 vCPUs (AMD EPYC).", "r²SCAN DFPT Γ-point phonons, permittivity and Born charges with their ground state (16 atoms, 48 k-points, further k-points of its own for the field's response): 67 s on 16 vCPUs (Intel Xeon).", "Together these used 39 vCPU-minutes."]}}